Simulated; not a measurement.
{"formula": "CdZnSe2", "space_group": "P3m1", "property": "band gap", "method": {"name": "HSE06, without phonons or spin–orbit coupling, but for the values that name the coupling", "program": "dft", "known_error": "In our tests on 150 semiconductors to which it gave 1 to 4 eV, HSE06 missed the measured gap by 0.3 eV on average, and was up to about 1 eV too narrow in ionic ones."}, "notes": ["The change that spin–orbit coupling makes to the gap is from HSE06 made self-consistent with it.", "In our tests on 16 gaps under 4 eV, HSE06 with the coupling was 0.2 eV narrower than measured on average, and it can be 1 eV narrower in an ionic crystal."], "structure": {"cell": {"a": 4.13, "c": 6.857}, "sites": [["Cd", "1a", 0, 0, 0], ["Zn", "1b", "1/3", "2/3", 0.492], ["Se", "1a", 0, 0, 0.3836], ["Se", "1b", "1/3", "2/3", 0.8476]], "relaxed_in": "r²SCAN+rVV10", "starting_structure": "a calculated one from the Open Quantum Materials Database"}, "values": {"band_gap_eV": 1.76, "gap_type": "direct", "valence_top_at": "Γ", "conduction_bottom_at": "Γ", "least_direct_gap_eV": 1.76, "band_gap_with_spin_orbit_eV": 1.62, "least_direct_gap_with_spin_orbit_eV": 1.62}, "measured": ["Measured on ZnCdSe2 (alloy, F-43m): band gap 2.1 eV (experimental value quoted from Adachi's 2009 compilation)."], "ground_state": {"method": "r²SCAN+rVV10", "program": "dft", "energy_above_hull_meV_per_atom": 29, "band_gap_eV": 1.22, "magnetic_order": "none"}, "notes_on_the_results": {"notes": ["The remaining notes are on the crystal's structure and ground state.", "Another structure of this formula, one built by analogy in space group I-42d, lies 25 meV per atom below the crystal."]}, "run_times": {"this_property": ["HSE06 single point (4 atoms, 196 k-points): 15 s on 16 vCPUs (AMD EPYC).", "r²SCAN+SOC single point with band energies (4 atoms, 75 k-points, with a search for the band edges over many further k-points): 6 s on 16 vCPUs (AMD EPYC).", "HSE06+SOC single point (4 atoms, 196 k-points): 79 s on 16 vCPUs (AMD EPYC).", "r²SCAN single point, 2 runs (4 atoms): 5 s (144 k-points) and 8 s (450 k-points) on 4 vCPUs (AMD EPYC).", "r²SCAN single point with band energies, 2 runs (4 atoms, 144 k-points): 7 s (bands at 4 k-points) and 10 s (bands at 82 k-points) on 4 vCPUs (AMD EPYC).", "Together these used 29 vCPU-minutes."]}}